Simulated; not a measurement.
{"formula": "NaFeTiO4", "space_group": "Pmc2_1", "property": "orbital make-up of the electronic states", "method": {"name": "r²SCAN+U (U = 2.5 eV on Fe and 1.4 eV on Ti), with Löwdin's projections of the states", "program": "our DFT code", "known_error": "In our tests on eleven compounds of Cr to Ni, VASP's U, which acts on other orbitals than our DFT code's, gave the d states 1 to 9 points more of the valence edge, in one made the lowest empty state another band's, and moved the d states' centre up by up to 0.4 eV and the anion's p down by up to 0.6 in the five where those were compared, while another choice of orbitals often changes a share by 10 to 60% of itself."}, "notes": ["Our DFT code projects the states on free atoms' orbitals, made orthogonal by Löwdin's method, and our own script averages over energy, so counts and shares are approximate.", "A shell's centre is the mean energy of the middle 80% of its filled states, over all its element's atoms, and its marks are the means around their 10% and 90% points. Its count includes its share of the bonds, so a formally empty shell has one too.", "What a shell has below the lowest energy that is counted, as in the 2s bands of N, O and F, is left out, so its count can be short.", "Energies are from the valence-band top, and states are counted down to −12 eV. A shell may have gaps between its marks, so its centre is a mean and needn't be a level. Weight in a distant band can pull a mark far out, and the centre too.", "The U lowers the filled states of the shell that it acts on and raises the empty ones, so these figures depend on its size.", "The shares of the highest filled and the lowest empty state are means over any states that are degenerate with them. Those within 0.3 eV can differ, since a flatter band nearby can outweigh that state.", "The rest of the states lies in shells that aren't named, such as most elements' outer s, or in no orbital, as between the atoms. Most metals' empty p shells aren't projected on, so their neighbours' counts and shares take in part of that weight.", "The remaining notes are on the crystal's structure and ground state.", "In our tests on oxides, the gap in r²SCAN with a U missed measured ones by 0.5 eV on average, and was about as often too wide as too narrow.", "r²SCAN+U can choose the wrong magnetic order, or give one to a crystal that really has none."], "values": {"filled_shells": {"Fe 3d": {"electrons_per_atom": 5.6, "centre_eV": -5.89, "lower_mark_eV": -7.0, "upper_mark_eV": -2.1}, "Ti 3d": {"electrons_per_atom": 1.9, "centre_eV": -3.71, "lower_mark_eV": -5.3, "upper_mark_eV": -1.8}, "O 2p": {"electrons_per_atom": 5.1, "centre_eV": -2.89, "lower_mark_eV": -5.1, "upper_mark_eV": -1.0}}, "shares_within_0.3_eV_of_the_valence_band_top_percent": {"O 2p": 77, "Fe 3d": 16, "Ti 3d": 5, "the rest": 2}, "shares_within_0.3_eV_of_the_conduction_band_bottom_percent": {"Fe 3d": 86, "Ti 3d": 8, "O 2p": 5, "the rest": 2}, "shares_of_the_highest_filled_state_percent": {"O 2p": 78, "Fe 3d": 16, "Ti 3d": 5, "the rest": 1}, "shares_of_the_lowest_empty_state_percent": {"Fe 3d": 90, "O 2p": 4, "Ti 3d": 4, "the rest": 2}}, "structure": {"cell": {"a": 2.97, "b": 10.726, "c": 9.185}, "sites": [["Na", "2a", 0, 0.0994, 0], ["Na", "2b", 0.5, 0.4049, 0.485], ["Fe", "2a", 0, 0.1373, 0.677], ["Fe", "2a", 0, 0.3544, 0.1622], ["Ti", "2b", 0.5, 0.1461, 0.3278], ["Ti", "2b", 0.5, 0.3624, 0.805], ["O", "2a", 0, 0.0359, 0.2713], ["O", "2a", 0, 0.2643, 0.3646], ["O", "2a", 0, 0.3274, 0.6679], ["O", "2a", 0, 0.4, 0.9435], ["O", "2b", 0.5, 0.0965, 0.5347], ["O", "2b", 0.5, 0.1826, 0.8195], ["O", "2b", 0.5, 0.2285, 0.1355], ["O", "2b", 0.5, 0.4689, 0.2221]], "relaxed_in": "r²SCAN+U (U = 2.5 eV on Fe and 1.4 eV on Ti)", "starting_structure": "a calculated one from the Alexandria database"}, "ground_state": {"method": "r²SCAN+U", "program": "our DFT code", "energy_above_hull_meV_per_atom": 8, "magnetic_order": "ferrimagnetic"}, "notes_on_the_results": {"notes": ["The remaining notes are on the crystal's structure and ground state.", "Its opposed Fe moments are equal, as in an antiferromagnet, and it counts as ferrimagnetic only because no symmetry relates their sites."]}, "run_times": {"this_property": ["Our DFT code, r²SCAN+U single point with density of states (28 atoms, 81 k-points, 684-point k-mesh for the density of states, spin-polarised): 4.8 min on 16 vCPUs (Intel Xeon)."]}}